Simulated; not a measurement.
{"material": "amorphous As₄₃Sb₁₉Se₃₈", "family": "selector and phase-change alloys", "design": {"base": "As", "second": "Se", "second_percent": 38, "third": "Sb", "third_percent": 19, "fourth": null, "fourth_percent": 0}, "nominal_atomic_percent": {"As": 43.0, "Sb": 19.0, "Se": 38.0}, "method": "A learned potential (a NEP) cooled 6 melts of about 100 atoms (starting temperature 1200 K) at 0.7 K/ps, under 0.3 GPa, and another, PET-MAD, annealed them. r²SCAN+rVV10 then relaxed each glass's atoms and volume at 0 K. The melts were cooled under a load, which was chosen to bring six trial glasses near their measured densities. So fast a quench leaves more disorder than a real glass has, and the composition may really crystallise or unmix. The cells were relaxed in r²SCAN+rVV10 at one k-point, without spin, first by VASP and then more tightly by our DFT code, which moved a cell's atoms by up to 0.67 Å. The density, the neighbours, the spectrum and HSE06's levels are our DFT code's, of the cells as it left them. The moduli, the formation energy and any dielectric constant are VASP's, of the cells as VASP had left them. A cell counts as relaxed if no force is over 0.15 eV/Å. A learned potential proposes how the ions follow a strain or a field, and directions in which it slides are pinned. That can leave one cell's modulus a fifth too high. The moduli are Voigt's averages, an upper bound. Neighbours are counted within 0.4 Å of the sum of their covalent radii but not across four-membered rings, and their means are over the atoms. The mean bond length averages each kind of bond's median. The formation energy is from the elements' crystals and molecules, whose runs had their own cutoff and k-meshes, with no correction. The electrons' responses are plain r²SCAN's. The spectrum is our DFT code's, of independent electrons on a 2×2×2 mesh, with the empty bands raised by HSE06's shift. Tauc's line is fitted where α is 100,000 to 400,000 per cm. The index is at 1550 nm, from that spectrum alone. The index leaves out the defects' absorption, below the Tauc gap or under 0.25 eV in r²SCAN. From that cut up to the foot of the range of Tauc's fit, or to 0.2 eV above the cut if that is higher, ε₂ is capped by a curve of Tauc's form, (1 − cut/E)², which is scaled to meet the spectrum there, so that ε₂ falls to zero with no step. That shape is a choice. The index's standard error holds the cut and the cap still. A nearly gapless cell's index can be a fifth from the others'. In plain r²SCAN the mean gap of the cells is 0.78 eV at Γ, but 0.66 eV on the spectrum's mesh, so a gap at Γ can overstate a cell's band gap.", "check_against_measurements": {"summary": "Against measurements on chalcogenide films and glasses, this method's mean error, and its root-mean-square error in a change, were: density 3% low and 4% (32 cases, and 1 with no value); Young's modulus 14% low and 20% (32 cases); index 7% high and 11% (18 cases); dielectric constant κ 4% high and 24% (8 cases, and 2 with no value); Tauc gap 22% low and 29% (27 cases). Over amorphous materials of all sorts, they were 1% high and 2% for 50 bond lengths, and 1% high and 13% for 53 coordination numbers. Between like materials the Tauc gap did no better than predicting no change. There were too few cases to judge dielectric constant κ. No formation energy or thermal conductivity was compared. The check didn't have the cap on the spectrum, or our DFT code's relaxation, spectra and levels, so the errors with those are untested.", "properties": {"density": {"bar": "met", "least_change_taken_as_resolved": "10%"}, "Young's modulus": {"bar": "missed, with an error in a change of 20%, against a bar of 13% and 44% for predicting no change", "least_change_taken_as_resolved": "22%"}, "refractive index": {"bar": "missed, with an error in a change of 11%, against a bar of 3.5% and 22% for predicting no change", "least_change_taken_as_resolved": "13%"}, "mean bond length": {"bar": "missed, with an error in a change of 2.7% among films, against a bar of 2% and 22% for predicting no change", "least_change_taken_as_resolved": "4%"}, "mean coordination number": {"bar": "missed, with an error in a change of 13% (15% among films), against a bar of 10% and 69% for predicting no change", "least_change_taken_as_resolved": "17%"}}, "failed": {"Tauc gap, between like materials": "an error in a change of 29%, against a bar of 9% and 24% for predicting no change"}}, "density_g_per_cm3": {"mean": 4.903, "standard_error": 0.021, "cells": 6}, "youngs_modulus_gpa": null, "refractive_index": {"mean": 3.393, "standard_error": 0.023, "cells": 6}, "static_dielectric_constant": {"mean": 17.481, "standard_error": 0.632, "cells": 2}, "tauc_gap_ev": {"mean": 1.13, "standard_error": 0.034, "cells": 6}, "mean_coordination": {"mean": 2.66, "standard_error": 0.012, "cells": 6}, "mean_bond_length_angstrom": {"mean": 2.542, "standard_error": 0.002, "cells": 6}, "formation_energy_ev_per_atom": {"mean": -0.023, "standard_error": 0.001, "cells": 6}, "reuss_lower_bound_on_youngs_modulus_gpa": null, "neighbours": {"As": {"As": {"number": 1.984, "median_distance_angstrom": 2.489}, "Sb": {"number": 0.295, "median_distance_angstrom": 2.708}, "Se": {"number": 0.744, "median_distance_angstrom": 2.419}}, "Sb": {"As": {"number": 0.667, "median_distance_angstrom": 2.708}, "Sb": {"number": 0.088, "median_distance_angstrom": 2.949}, "Se": {"number": 2.36, "median_distance_angstrom": 2.626}}, "Se": {"As": {"number": 0.842, "median_distance_angstrom": 2.419}, "Sb": {"number": 1.18, "median_distance_angstrom": 2.626}}}, "spectrum": {"note": "Near and below the gap it includes the defect states that so fast a quench leaves. There one cell's transition can dominate, and so coarse a mesh can exaggerate it. Points that those lowest transitions dominate are left out.", "photon_energy_ev": [0.1, 1.1, 1.6, 2.1, 2.6, 3.1, 3.6, 4.1], "epsilon_2": [0.0, 0.455, 3.124, 7.323, 10.395, 12.455, 13.265, 13.094]}, "each_cells_hse06_gap_between_levels_at_gamma_ev": [1.331, 1.027, 0.421, 1.339, 1.101, 1.204], "hse06_shift_of_the_spectrum_ev": 0.356, "each_cells_refractive_index": [3.328, 3.339, 3.439, 3.356, 3.445, 3.448], "notes_on_the_results": {"why_null": "Values of youngs_modulus_gpa and reuss_lower_bound_on_youngs_modulus_gpa that aren't known to be sound are left out.", "remarks": ["Cell 1 gave no elastic constants. They came out unstable, which this method's noise can cause.", "Cell 2 gave no response to a field. As VASP had left it, its Born charges missed their sum rule by over 0.1 e an atom, as a stalled run's can, and it is left out.", "Cell 3 gave no response to a field. As VASP had left it, its ε∞ was very uneven or far too large, as a level in the gap can make it, and is left out.", "Cell 4 gave no elastic constants. They came out unstable, which this method's noise can cause.", "HSE06's highest filled and lowest empty levels at Γ may be a defect's.", "HSE06's shift is how much further apart it puts the six levels on each side of the gap, on average, than r²SCAN does.", "Tauc's line is fitted to the cells' mean r²SCAN spectrum of independent electrons, raised by HSE06's shift, where α is 100,000 to 400,000 cm⁻¹.", "The cells that have a spectrum have a mean density of 4.903 g/cm³.", "The index depends on the place and the shape of its cut. With a linear ramp from 0.2 eV below the cut to 0.2 eV above it, in place of the cap, it would be 3.415."]}, "run_times": ["melt and quench on a learned NEP in LAMMPS, and an anneal on PET-MAD-S 1.6, 6 runs (100 atoms): 764 to 1,491 s each on 4 vCPUs (AMD EPYC, Intel Xeon).", "r²SCAN+rVV10 relaxation in our DFT code, 6 runs (100 atoms): 65 to 213 s each on 8 vCPUs (AMD EPYC).", "r²SCAN optical spectrum and HSE06 levels in our DFT code, 6 runs (100 atoms): 111 to 271 s each on 16 vCPUs (AMD EPYC, Intel Xeon)."]}